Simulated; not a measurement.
{"formula": "K2TlCeCl6", "space_group": "P2_1/c", "property": "effective masses", "method": {"name": "r²SCAN+U without spin–orbit coupling or phonons, as the bare bands' conductivity masses, averaged over each edge's carriers at 300 K", "program": "The DFT code and BoltzTraP2 26.3.1"}, "notes": ["A carrier's mass is the harmonic mean over directions.", "The distance to the next band is the least at one k-point, among the states within 0.1 eV of the edge.", "A density-of-states mass is that of one band with both spins which would hold as many carriers.", "Spin–orbit coupling on its heavy atoms can change the masses markedly.", "The moments are held in their order, which a real crystal may have lost at 300 K. Another order, even of nearly the same energy, can halve or double a heavy mass.", "Values are capped at 50 mₑ. A heavier mass is only rough, and the interpolation's noise can make it far too light.", "These masses can depend strongly on the U, and with the same U two codes differed by a quarter in one of our tests. Real carriers in such a crystal may hop as small polarons, which are left out.", "Coordinates of k are in the reciprocal axes of the conventional cell.", "The remaining notes are on the crystal's structure and ground state.", "In our tests on UO₂, CeO₂ and CeF₃, the gap in r²SCAN+U was about 1 to 3 eV too narrow (against the measured gaps in Chen and Kaltsoyannis, J. Phys. Chem. C 126, 11426, 2022; Lukens et al., Chemical Science, 2023; and Itoh et al., Journal of Luminescence, 2009).", "r²SCAN+U can choose the wrong magnetic order, or give one to a crystal that really has none."], "caution": "Some of these results are doubtful; see the notes after them.", "values": {"electron_mass_mₑ": "over 50", "electron_masses_by_direction_mₑ": {"along b": "over 50", "along a": "over 50", "normal to the ab plane": "over 50"}, "electron_density_of_states_mass_mₑ": 21, "effective_density_of_conduction_states_at_300_K_per_cm3": 2.5e+21, "conduction_bottom_at": "zone-boundary point k = (0.5, 0.5, −0.5)", "distance_to_the_next_conduction_band_of_its_spin_eV": 0.0, "distance_to_the_conduction_bottom_of_the_other_spin_eV": 0.83, "hole_mass_mₑ": "over 50", "hole_masses_by_direction_mₑ": {"along a": "over 50", "normal to the ab plane": "over 50", "along b": "over 50"}, "hole_density_of_states_mass_mₑ": 24, "effective_density_of_valence_states_at_300_K_per_cm3": 2.9e+21, "valence_top_at": "Γ", "distance_to_the_next_valence_band_of_its_spin_eV": 0.0, "distance_to_the_valence_top_of_the_other_spin_eV": 1.49}, "structure": {"cell": {"a": 7.524, "b": 8.154, "c": 12.746, "beta": 122.44}, "sites": [["K", "4e", 0.2043, 0.0799, 0.7368], ["Tl", "2a", 0, 0, 0], ["Ce", "2d", 0.5, 0, 0.5], ["Cl", "4e", 0.1443, 0.1723, 0.444], ["Cl", "4e", 0.2487, 0.7207, 0.4114], ["Cl", "4e", 0.4144, 0.0748, 0.2655]], "relaxed_in": "r²SCAN+U (U = 1 eV on Ce)", "starting_structure": "a calculated one from the Alexandria database"}, "ground_state": {"method": "r²SCAN+U", "program": "dft", "energy_above_hull_meV_per_atom": 34, "magnetic_order": "ferromagnetic", "kind_of_order_is_decided_in_this_method": false}, "notes_on_the_results": {"notes": ["Electrons, whose edge lies at the zone-boundary point k = (0.5, 0.5, −0.5): 55 mₑ along b, 71 along a and 280 normal to the ab plane, with a harmonic mean of 84. Their density-of-states mass, that of one band with both spins which would hold as many carriers as all their valleys do, is 21.5 mₑ. Two bands of one spin meet at the edge, to within 5 meV. The other spin's edge lies about 0.83 eV higher.", "The valence band comes within 0.02 eV of its top at the zone-boundary point k = (0.5, 0.5, −0.5) too.", "Holes, whose edge lies at Γ: 51000 mₑ along a, over 100000 normal to the ab plane and over 100000 along b, with a harmonic mean of over 100000. Their band comes within 0.02 eV of that edge at the zone-boundary point k = (0.5, 0.5, −0.5), where the gap counts as direct. Their density-of-states mass, that of one band with both spins which would hold as many carriers as all their valleys do, is 24.0 mₑ. Two bands of one spin meet at the edge, to within 5 meV. The other spin's edge lies about 1.49 eV lower.", "The gap of these bands, 2.15 eV, is well under HSE06's, 4.79, so their edges may be other states than the real ones, or have other shapes.", "The conduction band may be cerium's 4f, which r²SCAN misplaces.", "The interpolation failed our checks on a uniform k-mesh of 90 points, so these masses are from one of 240, with any finer points near the band edges.", "The remaining notes are on the crystal's structure and ground state.", "The magnetic order is undecided, since the lowest states are too close to rank with confidence. The spins lie 7.5 Å or more apart and hardly couple, so they would be paramagnetic at all but the lowest temperatures."], "on_the_method": {"known_error": "We have no test on magnets or on bands as narrow as its electrons' and holes', whose masses depend strongly on the functional and the U, and whose real carriers often hop as small polarons."}}, "run_times": {"this_property": ["r²SCAN+U single point with band energies, 10 runs (20 atoms, 60 k-points, spin-polarised): from 73 s (bands at 36 k-points) to 5.9 min (bands at 320 k-points) on 16 vCPUs, summing to 29 min.", "BoltzTraP2, band interpolation and Boltzmann transport, 2 runs (20 atoms, 8 bands): 3 s (32 irreducible k-points) and 5 s (99 irreducible k-points) on 4 vCPUs (Intel Xeon).", "Together these used 7.6 vCPU-hours."]}}